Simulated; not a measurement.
{"material": "amorphous SiO₂/largely crystalline HfO₂ with an oxide layer of 50% Ga and 50% Li", "family": "dipole layers between amorphous silica and largely crystalline hafnia", "design": {"dopant": "Li", "codopant": "Ga", "share": 50}, "added_cations_1e14_per_cm2": {"Ga": 3.63, "Li": 3.63}, "method": "Learned potentials made this structure. NEP89 quenched the two films, and PET-MAD relaxed them, and then, with every mass set to 25 u, melted the middle of the stack at 5000 K, held it at 3200 K for 4.5 ps, cooled it to 1400 K in 9 ps and then to 100 K, and relaxed it. r²SCAN at 500 eV (PAW, Γ point, dipole correction) then relaxed it for up to 12 steps, towards 0.12 eV/Å. Atoms tagged 0 stayed where the potentials put them, and those tagged 2 moved as one body. The undoped stacks' and crystalline oxides' values were calculated beforehand in the DFT code, with the same PAW files. A threshold shift is the vacuum step of a blank, which is the same stack with a layer of HfO₂, less this stack's.", "check_against_measurements": "This method missed its check: for six elements, differences between mean shifts were 0.32 V off, where 0.25 was allowed and predicting no change gives 0.44. That supports a large change's direction, and not its size. The other quantities are unchecked. No measured shift was compared for Ga. No measured shift was compared for Li.", "limits": "There is no silicon channel, gate metal or fixed charge, and the layer was put at the interface by hand. The potentials have no explicit long-range electrostatics. PET-MAD's energies favour large dipoles more than r²SCAN's do, so it probably exaggerates differences between layers. The slab's free faces can set its gap. The melt's height is fixed by an assumed volume for each oxide, which the added thickness mostly repeats.", "note": "This is one small glass. Its step scatters from glass to glass by 0.6 to 1.2 V, depending on the layer, so only the mean of many is a prediction. A state's shares are as the DFT code divides it among the atoms, and another division would give other shares.", "zero_of_the_shifts": "The blank only adds HfO₂ to HfO₂, which should shift nothing, yet its vacuum step lies 0.26 ± 0.05 V from that of the stack with no layer, for an unknown cause. So the zero of these shifts is unsure by about that much, and those from the blank were mostly more negative than the measured ones.", "threshold_shift_of_all_cells_V": {"mean": -0.603, "standard_error": 0.082, "cells": 127, "mean_from_the_stack_with_no_layer": -0.336}, "r2SCAN": {"vacuum_step_hafnia_less_silica_eV": -1.134, "slab_gap_eV": 4.329, "highest_filled_state_shares": {"O": 0.95, "Si": 0.01, "Hf": 0.03, "Li": 0.0, "Ga": 0.01}, "lowest_empty_state_shares": {"O": 0.39, "Si": 0.0, "Hf": 0.58, "Li": 0.0, "Ga": 0.02}, "threshold_shift_V": -0.794, "largest_force_left_eV_per_angstrom": 0.108, "dopants": {"Ga": {"effective_coordination_number": 4.17, "oxygen_bond_angstrom": 1.877, "share_of_its_oxygens_on_Si": 0.35, "share_of_its_oxygens_on_Hf": 0.76}, "Li": {"effective_coordination_number": 3.2, "oxygen_bond_angstrom": 2.031, "share_of_its_oxygens_on_Si": 0.43, "share_of_its_oxygens_on_Hf": 0.57}}, "Si_O_Si_bridges": 44, "oxygens_on_one_Si": 9, "O_O_bonds": 0}, "structure_from_the_learned_potentials": {"cell_angstrom": [10.5, 10.5, 28.0], "elements": "O O O O Si O O Si Si Si O O Si O O O O Si Si O O O O O Si Si O Si O O O O O Si Si Si O Si Si Si Si O O O O O O Si O O O O O O O O O O Si Si Si O O Si O O Si O O O Si O O O O O Hf O O Hf O O O O Hf O O O O O O O Hf O Hf O Hf O O Hf O O Hf Hf Hf Hf O Hf Hf O O Hf O O Hf O O O O O O Hf Hf O Hf O O O O O Hf Hf Hf O O Hf O Hf O O Hf O O O Li Li O O Ga O O Ga O Li O O Ga Li Ga O", "tags": "1011010000011000100100010110010101111111100011011001010111101110100100012111122221221221111122111222111211122112121221212111211212122222122112221111111111111111", "positions_angstrom": [[2.371, 6.393, 10.611], [8.428, 9.501, 7.539], [1.368, 2.438, 9.62], [3.952, 5.686, 12.668], [6.46, 1.243, 6.062], [8.822, 4.496, 12.426], [7.334, 5.438, 5.779], [0.918, 10.482, 6.577], [5.293, 10.36, 8.307], [8.407, 6.592, 6.238], [3.147, 2.494, 6.145], [0.217, 6.35, 12.989], [7.468, 8.492, 11.526], [2.041, 4.934, 6.116], [6.105, 4.55, 8.029], [6.341, 0.931, 7.655], [4.902, 10.392, 9.858], [0.314, 2.493, 8.389], [7.405, 8.448, 8.234], [1.775, 10.097, 10.218], [0.814, 1.424, 7.299], [8.409, 8.034, 5.407], [5.873, 8.886, 7.846], [4.675, 5.236, 10.208], [0.693, 5.272, 6.983], [4.969, 10.29, 11.506], [5.339, 1.294, 11.957], [3.574, 0.929, 6.191], [9.287, 2.164, 8.782], [5.329, 2.71, 9.742], [3.861, 0.274, 7.666], [3.543, 9.833, 12.081], [2.281, 0.068, 5.678], [0.509, 9.445, 9.389], [4.027, 6.02, 14.252], [10.291, 5.072, 12.138], [8.658, 9.309, 12.27], [0.964, 6.463, 9.809], [9.153, 1.334, 10.197], [7.448, 4.054, 13.142], [2.02, 10.345, 11.858], [7.872, 6.982, 7.73], [10.147, 10.115, 5.628], [5.003, 0.852, 5.392], [6.072, 9.247, 11.926], [0.301, 7.94, 9.904], [0.218, 3.897, 7.648], [6.23, 2.302, 11.052], [2.707, 3.796, 11.141], [9.927, 5.966, 6.212], [1.153, 6.205, 8.211], [7.31, 7.059, 12.234], [7.592, 0.254, 5.402], [5.159, 7.199, 14.738], [3.555, 4.084, 8.156], [7.588, 1.477, 10.629], [4.249, 4.705, 15.159], [6.473, 3.637, 11.907], [1.352, 2.752, 11.317], [6.264, 4.364, 6.397], [3.388, 5.256, 11.211], [9.724, 10.353, 9.769], [10.466, 5.387, 10.53], [4.898, 4.13, 9.07], [0.705, 3.749, 12.513], [6.743, 2.852, 5.948], [3.355, 4.049, 6.53], [9.836, 0.258, 15.08], [0.94, 9.397, 7.78], [4.732, 4.597, 5.842], [8.635, 9.6, 5.93], [7.53, 8.475, 9.868], [4.619, 9.54, 20.792], [8.281, 9.699, 16.947], [8.35, 5.887, 16.969], [5.813, 2.851, 16.748], [9.913, 4.483, 17.239], [7.388, 0.794, 22.552], [2.09, 9.538, 20.586], [0.848, 2.54, 22.174], [7.388, 7.796, 22.564], [10.124, 1.952, 11.337], [7.388, 4.289, 22.558], [4.945, 4.294, 22.6], [4.58, 0.843, 17.064], [4.944, 7.788, 22.603], [4.624, 2.542, 20.787], [0.506, 4.822, 15.541], [8.527, 0.812, 18.939], [8.674, 4.09, 18.929], [3.344, 4.286, 18.898], [5.597, 9.12, 17.363], [6.093, 2.541, 22.181], [9.866, 9.54, 20.795], [4.602, 4.499, 17.211], [2.993, 7.858, 18.833], [7.191, 2.674, 18.473], [4.946, 0.793, 22.603], [7.339, 6.049, 20.603], [6.092, 9.54, 22.184], [0.846, 4.251, 18.667], [3.188, 9.694, 16.77], [9.812, 0.724, 17.133], [0.843, 6.041, 22.177], [1.903, 2.508, 18.418], [1.971, 9.671, 18.436], [0.78, 0.844, 18.639], [3.505, 7.79, 21.072], [6.088, 6.041, 22.184], [0.418, 2.535, 16.878], [0.087, 7.861, 15.247], [8.752, 7.792, 21.085], [5.541, 6.44, 17.485], [7.338, 9.542, 20.599], [9.28, 7.796, 16.85], [4.622, 6.042, 20.784], [10.2, 4.294, 22.605], [8.063, 8.096, 14.952], [2.141, 7.794, 22.55], [5.892, 0.605, 15.504], [9.868, 6.044, 20.791], [1.93, 5.979, 18.548], [7.126, 9.708, 18.545], [3.299, 0.782, 18.908], [3.508, 4.292, 21.069], [0.205, 9.219, 17.575], [6.13, 4.389, 18.674], [2.095, 2.543, 20.586], [8.082, 7.784, 18.805], [2.141, 4.288, 22.543], [4.232, 7.771, 16.691], [3.51, 0.791, 21.069], [8.756, 4.293, 21.084], [10.201, 0.792, 22.603], [9.871, 2.544, 20.791], [0.846, 9.538, 22.176], [0.194, 6.488, 17.721], [8.758, 0.792, 21.081], [2.141, 0.788, 22.54], [3.115, 6.046, 17.008], [9.843, 9.205, 13.892], [2.092, 6.047, 20.59], [10.199, 7.789, 22.608], [7.343, 2.546, 20.597], [6.906, 9.518, 15.599], [1.722, 3.312, 15.558], [2.081, 1.461, 12.013], [0.977, 9.624, 12.807], [7.144, 6.013, 18.489], [6.914, 5.113, 14.198], [3.25, 2.488, 16.879], [6.98, 6.919, 14.037], [5.968, 0.95, 18.536], [2.849, 1.032, 9.341], [2.721, 6.912, 14.656], [7.799, 2.663, 13.947], [0.978, 6.352, 14.67], [9.648, 2.413, 13.161], [6.966, 2.087, 15.451], [8.336, 2.291, 16.763]]}, "structure_after_r2SCAN": {"cell_angstrom": [10.5, 10.5, 28.0], "elements": "O O O O Si O O Si Si Si O O Si O O O O Si Si O O O O O Si Si O Si O O O O O Si Si Si O Si Si Si Si O O O O O O Si O O O O O O O O O O Si Si Si O O Si O O Si O O O Si O O O O O Hf O O Hf O O O O Hf O O O O O O O Hf O Hf O Hf O O Hf O O Hf Hf Hf Hf O Hf Hf O O Hf O O Hf O O O O O O Hf Hf O Hf O O O O O Hf Hf Hf O O Hf O Hf O O Hf O O O Li Li O O Ga O O Ga O Li O O Ga Li Ga O", "tags": "1011010000011000100100010110010101111111100011011001010111101110100100012111122221221221111122111222111211122112121221212111211212122222122112221111111111111111", "positions_angstrom": [[2.394, 6.465, 10.509], [8.428, 9.501, 7.539], [1.361, 2.439, 9.623], [3.918, 5.839, 12.529], [6.46, 1.243, 6.062], [8.86, 4.629, 12.409], [7.334, 5.438, 5.779], [0.918, 10.482, 6.577], [5.293, 10.36, 8.307], [8.407, 6.592, 6.238], [3.147, 2.494, 6.145], [0.387, 6.37, 12.868], [7.457, 8.484, 11.468], [2.041, 4.934, 6.116], [6.105, 4.55, 8.029], [6.341, 0.931, 7.655], [4.927, 10.398, 9.863], [0.314, 2.493, 8.389], [7.405, 8.448, 8.234], [1.818, 10.091, 10.176], [0.814, 1.424, 7.299], [8.409, 8.034, 5.407], [5.873, 8.886, 7.846], [4.69, 5.256, 10.176], [0.693, 5.272, 6.983], [5.004, 10.311, 11.508], [5.375, 1.325, 11.942], [3.574, 0.929, 6.191], [9.287, 2.164, 8.782], [5.285, 2.682, 9.702], [3.861, 0.274, 7.666], [3.58, 9.854, 12.084], [2.281, 0.068, 5.678], [0.526, 9.442, 9.381], [4.061, 6.168, 14.078], [10.361, 5.063, 12.119], [8.676, 9.307, 12.136], [0.955, 6.475, 9.79], [9.155, 1.318, 10.182], [7.493, 4.043, 12.989], [2.066, 10.354, 11.806], [7.872, 6.982, 7.73], [10.147, 10.115, 5.628], [5.003, 0.852, 5.392], [6.101, 9.265, 11.946], [0.274, 7.942, 9.899], [0.218, 3.897, 7.648], [6.252, 2.286, 10.971], [2.677, 3.857, 11.11], [9.927, 5.966, 6.212], [1.153, 6.205, 8.211], [7.307, 7.024, 12.097], [7.592, 0.254, 5.402], [5.22, 7.278, 14.529], [3.555, 4.084, 8.156], [7.571, 1.407, 10.556], [4.21, 4.819, 14.928], [6.574, 3.676, 11.698], [1.35, 2.763, 11.311], [6.264, 4.364, 6.397], [3.367, 5.314, 11.118], [9.75, 10.354, 9.747], [10.526, 5.339, 10.501], [4.898, 4.13, 9.07], [0.718, 3.717, 12.531], [6.743, 2.852, 5.948], [3.355, 4.049, 6.53], [9.75, 0.38, 14.763], [0.94, 9.397, 7.78], [4.732, 4.597, 5.842], [8.635, 9.6, 5.93], [7.517, 8.502, 9.838], [4.442, 9.557, 20.472], [8.074, 9.752, 16.611], [8.156, 5.907, 16.676], [5.613, 2.847, 16.448], [9.738, 4.514, 16.958], [7.21, 0.811, 22.231], [1.913, 9.555, 20.266], [0.67, 2.557, 21.854], [7.21, 7.813, 22.243], [10.097, 1.93, 11.351], [7.21, 4.306, 22.238], [4.767, 4.311, 22.28], [4.39, 0.847, 16.744], [4.767, 7.805, 22.283], [4.446, 2.559, 20.467], [0.478, 4.92, 15.377], [8.344, 0.835, 18.632], [8.503, 4.085, 18.615], [3.154, 4.273, 18.608], [5.376, 9.184, 17.065], [5.915, 2.558, 21.86], [9.689, 9.557, 20.474], [4.428, 4.514, 16.937], [2.816, 7.884, 18.474], [7.004, 2.685, 18.162], [4.768, 0.81, 22.283], [7.162, 6.066, 20.282], [5.914, 9.557, 21.864], [0.647, 4.26, 18.396], [2.954, 9.732, 16.47], [9.62, 0.77, 16.852], [0.665, 6.058, 21.856], [1.73, 2.549, 18.095], [1.766, 9.718, 18.134], [0.598, 0.898, 18.327], [3.327, 7.807, 20.751], [5.91, 6.058, 21.864], [0.209, 2.588, 16.563], [0.081, 7.918, 15.106], [8.574, 7.809, 20.765], [5.312, 6.492, 17.267], [7.16, 9.559, 20.278], [9.107, 7.824, 16.599], [4.444, 6.06, 20.464], [10.023, 4.311, 22.285], [8.065, 8.075, 14.725], [1.964, 7.811, 22.23], [5.687, 0.605, 15.177], [9.69, 6.061, 20.47], [1.719, 5.973, 18.255], [6.934, 9.746, 18.216], [3.114, 0.808, 18.591], [3.33, 4.309, 20.748], [-0.024, 9.277, 17.332], [5.965, 4.41, 18.359], [1.917, 2.56, 20.266], [7.893, 7.825, 18.492], [1.964, 4.304, 22.223], [3.974, 7.806, 16.489], [3.332, 0.808, 20.749], [8.578, 4.31, 20.763], [10.024, 0.809, 22.283], [9.693, 2.561, 20.471], [0.669, 9.555, 21.855], [-0.022, 6.522, 17.508], [8.581, 0.809, 20.76], [1.964, 0.806, 22.219], [2.897, 6.005, 16.735], [9.846, 9.218, 13.73], [1.914, 6.064, 20.27], [10.021, 7.806, 22.287], [7.166, 2.563, 20.276], [6.644, 9.45, 15.258], [1.501, 3.303, 15.213], [2.113, 1.471, 11.964], [1.01, 9.619, 12.724], [6.946, 6.048, 18.177], [6.881, 5.044, 14.067], [3.052, 2.509, 16.544], [6.979, 6.848, 13.888], [5.78, 0.977, 18.223], [2.863, 1.078, 9.326], [2.795, 7.114, 14.565], [7.759, 2.6, 13.722], [1.047, 6.449, 14.577], [9.588, 1.922, 13.301], [6.771, 2.072, 15.156], [8.13, 2.279, 16.468]]}, "run_times": ["melt and quench of 2 cells with the learned potential PET-MAD, 64 runs (160 atoms): 3,092 to 6,317 s each on 4 vCPUs (AMD EPYC, Intel Xeon).", "r²SCAN relaxation, 128 runs (160 atoms): 94 to 675 s each on 16 vCPUs (AMD EPYC, Intel Xeon).", "HSE06 single point, 4 runs (160 atoms): 408 to 799 s each on 16 vCPUs (AMD EPYC, Intel Xeon)."]}